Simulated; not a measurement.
{"formula": "TlBi2ScO6", "space_group": "R3", "property": "effective masses", "method": {"name": "r²SCAN without spin–orbit coupling or phonons, as the bare bands' conductivity masses, averaged over each edge's carriers at 300 K", "program": "The DFT code and BoltzTraP2 26.3.1", "known_error": "We have no test on bands as narrow as its holes', whose masses depend strongly on the functional, and whose real carriers often hop as small polarons, while in our tests the electrons' masses of 12 semiconductors were 8% off HSE06's."}, "notes": ["A carrier's mass is the harmonic mean over directions.", "The distance to the next band is the least at one k-point, among the states within 0.1 eV of the edge.", "Spin–orbit coupling on its heavy atoms can change the masses markedly.", "Coordinates of k are in the reciprocal axes of the conventional cell.", "The remaining notes are on the crystal's structure and ground state.", "The gap in r²SCAN is typically 20 to 30% too narrow, by our tests."], "structure": {"cell": {"a": 5.89, "c": 14.664}, "sites": [["Tl", "3a", 0, 0, 0], ["Bi", "3a", 0, 0, 0.2191], ["Bi", "3a", 0, 0, 0.7231], ["Sc", "3a", 0, 0, 0.5073], ["O", "9b", 0.0212, 0.4202, 0.783], ["O", "9b", 0.043, 0.7589, 0.6131]], "relaxed_in": "r²SCAN", "starting_structure": "a calculated one from the Alexandria database"}, "values": {"electron_mass_mₑ": 1.6, "electron_masses_by_direction_mₑ": {"in the ab plane": 2.2, "along c": 1.1}, "electron_density_of_states_mass_mₑ": 3.5, "effective_density_of_conduction_states_at_300_K_per_cm3": 1.6e+20, "conduction_bottom_at": "zone-boundary point k = (0, 0.5, 1)", "distance_to_the_next_conduction_band_eV": 1.22, "hole_mass_mₑ": 3.1, "hole_masses_by_direction_mₑ": {"in the ab plane": 2.9, "along c": 3.7}, "hole_density_of_states_mass_mₑ": 6.3, "effective_density_of_valence_states_at_300_K_per_cm3": 3.9e+20, "valence_top_at": "zone-boundary point k = (0, 0, 1.5)", "distance_to_the_next_valence_band_eV": 0.02}, "ground_state": {"method": "r²SCAN", "program": "dft", "energy_above_hull_meV_per_atom": 42, "magnetic_order": "none"}, "run_times": {"this_property": ["r²SCAN single point with band energies, 2 runs (10 atoms, 4×4×4 k-mesh): 12 s (bands at 52 k-points) and 13 s (bands at 60 k-points) on 4 vCPUs (Intel Xeon).", "r²SCAN single point with band energies, 4 runs (10 atoms, 4×4×4 k-mesh): from 9 s (bands at 267 k-points) to 26 s (bands at 320 k-points) on 16 vCPUs (Intel Xeon), summing to 79 s.", "BoltzTraP2, band interpolation and Boltzmann transport (10 atoms, 3 bands, 632 irreducible k-points): 27 s on 4 vCPUs (Intel Xeon).", "Together these used 25 vCPU-minutes."]}}